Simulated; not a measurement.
{"formula": "Ca2Si8PoO20", "space_group": "I422", "property": "orbital make-up of the electronic states", "method": {"name": "r²SCAN, with Löwdin's projections of the states", "program": "our DFT code", "known_error": "In our tests on 61 crystals, our DFT code and VASP agreed within 0.05 eV on a centre and 1 point on a share nine times in ten, but another choice of orbitals often changes a share by 10 to 60% of itself, and typically moves a centre by 0.1 eV, or by 0.3 for an early metal's d and 0.7 for a metal's p."}, "notes": ["Our DFT code projects the states on free atoms' orbitals, made orthogonal by Löwdin's method, and our own script averages over energy, so counts and shares are approximate.", "A shell's centre is the mean energy of the middle 80% of its filled states, over all its element's atoms, and its marks are the means around their 10% and 90% points. Its count includes its share of the bonds, so a formally empty shell has one too.", "What a shell has below the lowest energy that is counted, as in the 2s bands of N, O and F, is left out, so its count can be short.", "Energies are from the valence-band top, and states are counted down to −12 eV. A shell may have gaps between its marks, so its centre is a mean and needn't be a level. Weight in a distant band can pull a mark far out, and the centre too.", "The shares of the highest filled and the lowest empty state are means over any states that are degenerate with them. Those within 0.3 eV can differ, since a flatter band nearby can outweigh that state.", "The rest of the states lies in shells that aren't named, such as most elements' outer s, or in no orbital, as between the atoms. Most metals' empty p shells aren't projected on, so their neighbours' counts and shares take in part of that weight.", "The empty d shell of Ca is projected on for the shares, and not for the counts.", "The d shell of Ca is wide enough to take in part of the neighbours' states, so its weight in the filled states can be too high.", "These states are calculated without spin–orbit coupling, which would split Po 6p.", "The remaining notes are on the crystal's structure and ground state.", "Nearly all the compounds of Po from which the hull is built are copies of like elements' compounds, so a missing competing phase is likelier than usual.", "Without spin–orbit coupling, the gap in r²SCAN of a compound of Pb, Bi or Po can be far wider than the real one, as it is in PbTe and Bi₂Te₃.", "With spin–orbit coupling a gap in r²SCAN is usually too narrow, so it needn't be nearer the real one than the gap without."], "structure": {"cell": {"a": 7.382, "c": 14.912}, "sites": [["Ca", "4c", 0, 0.5, 0], ["Si", "16k", 0.1745, 0.2474, 0.6458], ["Po", "2a", 0, 0, 0], ["O", "8j", 0.209, 0.709, 0.25], ["O", "16k", 0.0443, 0.2501, 0.3761], ["O", "16k", 0.1023, 0.2496, 0.9203]], "relaxed_in": "r²SCAN", "starting_structure": "a guess, made by putting other elements into another crystal's structure, with its cell estimated from like compounds, by learned potentials and a fit to DFT's volumes"}, "values": {"filled_shells": {"Si 3p": {"electrons_per_atom": 0.9, "centre_eV": -4.98, "lower_mark_eV": -7.7, "upper_mark_eV": -1.9}, "Po 6p": {"electrons_per_atom": 1.5, "centre_eV": -4.88, "lower_mark_eV": -6.2, "upper_mark_eV": -2.8}, "O 2p": {"electrons_per_atom": 5.2, "centre_eV": -2.96, "lower_mark_eV": -7.2, "upper_mark_eV": -0.7}}, "shares_within_0.3_eV_of_the_valence_band_top_percent": {"O 2p": 88, "Si 3p": 2, "Ca 3d": 1, "the rest": 10}, "shares_within_0.3_eV_of_the_conduction_band_bottom_percent": {"Po 6p": 60, "O 2p": 16, "Ca 3d": 3, "Si 3p": 3, "the rest": 17}, "shares_of_the_highest_filled_state_percent": {"O 2p": 82, "Si 3p": 2, "the rest": 16}, "shares_of_the_lowest_empty_state_percent": {"Po 6p": 57, "O 2p": 14, "Ca 3d": 3, "Si 3p": 1, "the rest": 26}}, "ground_state": {"method": "r²SCAN", "program": "our DFT code", "energy_above_hull_meV_per_atom": 16, "magnetic_order": "none"}, "run_times": {"this_property": ["Our DFT code, r²SCAN single point with density of states, 2 runs (31 atoms, 4×4×4 k-mesh, 9×9×9 k-mesh for the density of states): 1.7 to 1.8 min each on 16 vCPUs (Intel Xeon).", "Of these, the runs added for the analysis of the shells (methods run: r²SCAN) used 27 vCPU-minutes.", "Of these, the runs added for the analysis of the band edges (methods run: r²SCAN) used 29 vCPU-minutes.", "A calculation may also rest on runs that weren't added for it."]}}